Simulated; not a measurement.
{"formula": "Sc2Co3Si5", "space_group": "C2/c", "property": "orbital make-up of the electronic states", "method": {"name": "r²SCAN, with Löwdin's projections of the states", "program": "our DFT code", "known_error": "In our tests on 61 crystals, our DFT code and VASP agreed within 0.05 eV on a centre and 1 point on a share nine times in ten, but another choice of orbitals often changes a share by 10 to 60% of itself, and typically moves a centre by 0.1 eV, or by 0.3 for an early metal's d and 0.7 for a metal's p."}, "notes": ["Our DFT code projects the states on free atoms' orbitals, made orthogonal by Löwdin's method, and our own script averages over energy, so counts and shares are approximate.", "A shell's centre is the mean energy of the middle 80% of its filled states, over all its element's atoms, and its marks are the means around their 10% and 90% points. Its count includes its share of the bonds, so a formally empty shell has one too.", "Energies are from the Fermi level, and states are counted down to −12 eV, or −17 for Sc 3d and Si 3p. A shell may have gaps between its marks, so its centre is a mean and needn't be a level. Weight in a distant band can pull a mark far out, and the centre too.", "Densities of states are of both spins, and are converged to about 5%, except beside narrow peaks and in dips. Those at the Fermi level are averaged over about 0.1 eV, so beside a steep edge they take in its tail.", "The rest of the states lies in shells that aren't named, such as most elements' outer s, or in no orbital, as between the atoms. Most metals' empty p shells aren't projected on, so their neighbours' counts and shares take in part of that weight.", "The d shell of Sc is wide enough to take in part of the neighbours' states, so its weight in the filled states and at the Fermi level can be too high.", "The remaining notes are on the crystal's structure and ground state.", "r²SCAN can give a metal moments that are too large, or that the real one lacks, and can choose the wrong order."], "caution": "The crystal's structure or ground state is in some doubt; see the notes after the results.", "values": {"filled_shells": {"Sc 3d": {"electrons_per_atom": 2.0, "centre_eV": -2.6, "lower_mark_eV": -7.2, "upper_mark_eV": -0.5}, "Co 3d": {"electrons_per_atom": 8.1, "centre_eV": -2.3, "lower_mark_eV": -4.3, "upper_mark_eV": -1.0}, "Si 3p": {"electrons_per_atom": 2.9, "centre_eV": -4.36, "lower_mark_eV": -8.8, "upper_mark_eV": -1.4}}, "states_at_the_fermi_level_per_eV_per_atom": 0.28, "mean_states_per_eV_per_atom_in_ranges_from_the_fermi_level": {"−1.5 to 0 eV": 0.61, "−0.3 to 0 eV": 0.36, "0 to 0.3 eV": 0.34, "0 to 1.5 eV": 0.37}, "shares_at_the_fermi_level_percent": {"Co 3d": 44, "Sc 3d": 26, "Si 3p": 22, "the rest": 8}, "states_at_the_fermi_level_per_eV_per_atom_of_its_element": {"Sc 3d": 0.37, "Co 3d": 0.42, "Si 3p": 0.12}}, "structure": {"cell": {"a": 10.364, "b": 11.142, "c": 5.316, "beta": 118}, "sites": [["Sc", "8f", 0.2314, 0.1402, 0.2346], ["Co", "4e", 0, 0.5025, 0.25], ["Co", "8f", 0.0962, 0.1401, 0.6285], ["Si", "4e", 0, 0.0146, 0.25], ["Si", "4e", 0, 0.2728, 0.25], ["Si", "4e", 0, 0.7094, 0.25], ["Si", "8f", 0.1696, 0.4042, 0.1698]], "relaxed_in": "r²SCAN", "starting_structure": "a calculated one from the Materials Project"}, "ground_state": {"method": "r²SCAN", "program": "our DFT code", "energy_above_hull_meV_per_atom": 0, "magnetic_order": "antiferromagnetic", "kind_of_order_is_decided_in_this_method": false}, "notes_on_the_results": {"notes": ["Within 1.5 eV of the Fermi level the density of states, per eV and atom and averaged over about 0.1 eV, is highest (1.16) at the lower end of that range. Within 1.5 eV of the Fermi level it is lowest (0.28) at the Fermi level.", "The remaining notes are on the crystal's structure and ground state.", "The magnetic order is undecided, since the lowest states are too close to rank with confidence."]}, "run_times": {"this_property": ["Our DFT code, r²SCAN single point with density of states (40 atoms, 112 k-points, 546-point k-mesh for the density of states, spin-polarised): 10 min on 16 vCPUs (AMD EPYC)."]}}